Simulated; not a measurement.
{"formula": "BaCd2", "space_group": "Imma", "property": "electron–phonon coupling and superconductivity", "method": {"name": "Harmonic phonons and their coupling to the electrons by linear response in r²SCAN, without spin–orbit coupling, and then the isotropic Eliashberg equations, with an assumed μ* of 0.13, the conventional value (arXiv:cond-mat/9604124), which we take at the phonons' root mean square energy", "program": "dft", "known_error": "In our tests on 39 superconductors it gave 0.3 to 5.5 times the measured transition temperature, and typically 1.3 times, on 20 its λ was typically 1.5 times the value inferred from experiment, and a few metals that hardly superconduct, or don't, got transitions of up to 12 K."}, "notes": ["The mesh of phonons stands for a supercell 14 Å wide. The electrons' smearing of 0.4 eV, with which the phonons were calculated, can hide a weak charge-density wave. For the sums over the Fermi surface, the phonons and their coupling were interpolated onto a much denser mesh.", "Our own script gets the gap at 0 K, which is Δ and not 2Δ, from the isotropic transition by Mitrović's fit, the coherence length from that gap, and the penetration depth from λ and the plasma energy, as means over directions for a crystal without defects."], "caution": "Some of these results are doubtful; see the notes after them.", "values": {"electron_phonon_coupling_lambda": 0.51, "lambda_by_the_element_that_moves": {"Ba": 0.19, "Cd": 0.32}, "three_lowest_branches_share_of_lambda_percent": 48, "most_strongly_coupled_share_of_the_zone_that_gives_half_of_lambda_percent": 37, "superconducting_temperature_K": 0.39, "superconducting_temperature_at_other_mu_star_K": {"0.10": 0.68, "0.16": 0.2}, "superconducting_temperature_anisotropic_K": 0.43, "superconducting_temperature_by_mcmillans_formula_K": 0.48, "superconducting_temperature_by_allen_and_dynes_formula_K": 0.49, "superconducting_gap_meV": 0.06, "london_penetration_depth_nm": 86, "coherence_length_nm": 970, "sommerfeld_coefficient_with_phonon_enhancement_mJ_per_K2_per_mol_of_formula_units": 6.0, "states_of_both_spins_at_fermi_level_per_eV_per_atom": 0.57, "plasma_energy_eV": 2.8, "root_mean_square_fermi_speed_1e6_m_per_s": 0.41, "coupling_weighted_logarithmic_mean_phonon_energy_meV": 5.3, "coupling_weighted_root_mean_square_phonon_energy_meV": 7.1, "lambda_times_mean_square_phonon_energy_meV2": 25, "phonon_energy_below_which_half_of_lambda_lies_meV": 6.1, "highest_phonon_energy_meV": 14}, "structure": {"cell": {"a": 5.292, "b": 8.455, "c": 8.541}, "sites": [["Ba", "4e", 0, 0.25, 0.0522], ["Cd", "8h", 0, 0.0669, 0.663]], "relaxed_in": "r²SCAN", "starting_structure": "a calculated one from the Materials Project"}, "ground_state": {"method": "r²SCAN", "program": "dft", "energy_above_hull_meV_per_atom": 0, "magnetic_order": "none"}, "notes_on_the_results": {"notes": ["The anisotropic transition temperature is from equations that let the gap vary over the Fermi surface, and follow the density of states away from the Fermi level. At a quarter of that temperature, the middle 90% of the states at the Fermi level have gaps of 0.048 to 0.080 meV, a spread of 50% of their mean. With a transition under 1 K, that spread is unsure, and isn't among the values.", "With an eighth of the points on the mesh for the Fermi surface, λ comes out within 1%, and the transition within 0.1 K. The full mesh's density of states is within 3% of the converged one. The phonons' own mesh wasn't refined. At q = (0, 0.5, 0.5) and q = (0.5, 0, 0.5) in the reciprocal axes of the cell that is given, where a distortion would double the primitive cell, the phonons are merely interpolated, so an instability there could be missed."]}, "run_times": {"this_property": ["r²SCAN single point, 2 runs (6 atoms): 5 s (45 k-points) and 21 s (500 k-points) on 4 vCPUs (Intel Xeon).", "r²SCAN relaxation (6 atoms, 180 k-points, 2 steps): 9 s on 4 vCPUs (Intel Xeon).", "r²SCAN DFPT electron–phonon coupling with its ground state, Boltzmann resistivity and Eliashberg equations (6 atoms, 128 k-points, 16-point q-mesh, 3,456-point fine k- and q-mesh): 13 min on 60 vCPUs (Intel Xeon).", "Together these used 13 vCPU-hours."]}}